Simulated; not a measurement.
{"formula": "FeSiP3O11", "space_group": "R-3c", "property": "surface energy and band edges", "of": {"face": "(1 1 -2 0)", "termination": "4 O (out of 6 O), with O (out of P2O) at 0.24 Å, 2 P (out of P2O) at 0.94 Å, 2 O (out of 6 O) at 1.16 Å and P4O4 at 1.41 Å beneath it as cut"}, "method": {"name": "r²SCAN+U (U = 2.5 eV on Fe) on a slab", "program": "dft"}, "notes": ["The cut isn't flat, but goes round some atoms.", "The cut breaks 4.2 Fe–O (1.99 to 2.03 Å) and 2.1 P–O (1.58 Å) bonds per nm², for the two new faces together.", "With a U, the d or f electrons at a face may have several states, and no other was sought.", "The slab is bare and stoichiometric. A learned potential (PET-OMat) chose its cut and starting positions, from which r²SCAN+U relaxed it.", "The remaining notes are on the crystal's structure and ground state.", "In our tests on oxides, the gap in r²SCAN with a U missed measured ones by 0.5 eV on average, and was about as often too wide as too narrow.", "r²SCAN+U can choose the wrong magnetic order, or give one to a crystal that really has none."], "structure": {"cell": {"a": 8.326, "c": 39.23}, "sites": [["Fe", "12c", 0, 0, 0.158], ["Si", "12c", 0, 0, 0.0402], ["P", "36f", 0.0005, 0.2945, 0.2133], ["O", "6b", 0, 0, 0], ["O", "18e", 0.2101, 0, 0.25], ["O", "36f", 0.0434, 0.2016, 0.5534], ["O", "36f", 0.0771, 0.2199, 0.8719], ["O", "36f", 0.0898, 0.2256, 0.1887]], "relaxed_in": "r²SCAN+U (U = 2.5 eV on Fe)", "starting_structure": "a measured one from the Crystallography Open Database", "slab": {"atoms": 192, "thickness_A": 12.5, "surface_cell": {"a": 13.93, "b": 14.42, "gamma": 110.2}}}, "values": {"surface_energy_J_per_m2": null, "ionisation_energy_eV": null, "electron_affinity_eV": null}, "ground_state": {"method": "r²SCAN+U", "program": "dft", "energy_above_hull_meV_per_atom": 0, "magnetic_order": "antiferromagnetic"}, "notes_on_the_results": {"notes": ["The slab, or the cell that it's set against, may not have kept the crystal's state of spins and orbitals, since the slab has under a quarter of that cell's gap. More than 3.5 Å below the face, neighbouring atoms move 0.6 Å against each other as the slab relaxes, so it may no longer be a piece of this crystal. So its figures are unreliable, and none is given as a value."], "on_the_method": {"known_error": "None applies, since it gives no value."}}, "run_times": {"this_property": ["The learned potential PET-OMat, first guess at the structure, which DFT may not use (64 atoms): 11 s on 4 vCPUs (AMD EPYC).", "The learned potential PET-OMat, screening and relaxations of candidate slabs, 8 runs: from 9 s (at most 96 atoms) to 26 min (at most 200 atoms, 11 faces) on 16 vCPUs (AMD EPYC), summing to 59 min.", "r²SCAN+U single point, 17 runs (spin-polarised): from 25 s (64 atoms, 24 k-points) to 23 min (192 atoms, 16 k-points, cell with vacuum) on 16 vCPUs (AMD EPYC), summing to 1.9 h.", "r²SCAN+U single point, 2 runs (192 atoms, 28 k-points, spin-polarised, cell with vacuum): 25 to 27 min each on 32 vCPUs (AMD EPYC).", "r²SCAN+U relaxation in a fixed cell, 4 runs (spin-polarised, cell with vacuum): from 4.8 min (128 atoms, 4 k-points, 9 steps) to 38 min (192 atoms, 4 k-points, 17 steps) on 16 vCPUs (AMD EPYC), summing to 64 min.", "r²SCAN+U relaxation in a fixed cell (192 atoms, 9 k-points, spin-polarised, cell with vacuum, 3 steps): 7.3 min on 32 vCPUs (AMD EPYC).", "r²SCAN+U single point with band energies, 2 runs (spin-polarised): 20 s (64 atoms, 16 k-points, bands at 1 k-point) and 14 min (192 atoms, 12 k-points, bands at 14 k-points, cell with vacuum) on 16 vCPUs (AMD EPYC).", "HSE06 single point, 2 runs (spin-polarised): 2.1 min (64 atoms, 16 k-points) and 13 min (128 atoms, 4 k-points, cell with vacuum) on 16 vCPUs (AMD EPYC).", "Together these used 103 vCPU-hours.", "These runs were for 5 cuts of its faces together."]}}